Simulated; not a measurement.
{"formula": "Ti2Mn3Si", "space_group": "P6_3/mmc", "property": "orbital make-up of the electronic states", "method": {"name": "r²SCAN, with Löwdin's projections of the states", "program": "our DFT code", "known_error": "In our tests on 61 crystals, our DFT code and VASP agreed within 0.05 eV on a centre and 1 point on a share nine times in ten, but another choice of orbitals often changes a share by 10 to 60% of itself, and typically moves a centre by 0.1 eV, or by 0.3 for an early metal's d and 0.7 for a metal's p."}, "notes": ["Our DFT code projects the states on free atoms' orbitals, made orthogonal by Löwdin's method, and our own script averages over energy, so counts and shares are approximate.", "A shell's centre is the mean energy of the middle 80% of its filled states, over all its element's atoms, and its marks are the means around their 10% and 90% points. Its count includes its share of the bonds, so a formally empty shell has one too.", "Energies are from the Fermi level, and states are counted down to −12 eV, or −17 for Ti 3d and Si 3p. A shell may have gaps between its marks, so its centre is a mean and needn't be a level. Weight in a distant band can pull a mark far out, and the centre too.", "Densities of states are of both spins, and are converged to about 5%, except beside narrow peaks and in dips. Those at the Fermi level are averaged over about 0.1 eV, so beside a steep edge they take in its tail.", "The rest of the states lies in shells that aren't named, such as most elements' outer s, or in no orbital, as between the atoms. Most metals' empty p shells aren't projected on, so their neighbours' counts and shares take in part of that weight.", "The remaining notes are on the crystal's structure and ground state.", "r²SCAN can give a metal moments that are too large, or that the real one lacks, and can choose the wrong order."], "caution": "The crystal's structure or ground state is in some doubt; see the notes after the results.", "values": {"filled_shells": {"Ti 3d": {"electrons_per_atom": 2.9, "centre_eV": -1.61, "lower_mark_eV": -4.1, "upper_mark_eV": -0.3}, "Mn 3d": {"electrons_per_atom": 5.8, "centre_eV": -2.41, "lower_mark_eV": -4.1, "upper_mark_eV": -0.7}, "Si 3p": {"electrons_per_atom": 3.3, "centre_eV": -3.78, "lower_mark_eV": -5.7, "upper_mark_eV": -1.2}}, "states_at_the_fermi_level_per_eV_per_atom": 0.6, "mean_states_per_eV_per_atom_in_ranges_from_the_fermi_level": {"−1.5 to 0 eV": 1.04, "−0.3 to 0 eV": 0.85, "0 to 0.3 eV": 0.49, "0 to 1.5 eV": 1.02}, "shares_at_the_fermi_level_percent": {"Mn 3d": 42, "Ti 3d": 39, "Si 3p": 4, "the rest": 15}, "states_at_the_fermi_level_per_eV_per_atom_of_its_element": {"Ti 3d": 0.7, "Mn 3d": 0.5, "Si 3p": 0.14}}, "structure": {"cell": {"a": 4.847, "c": 7.959}, "sites": [["Ti", "4f", "1/3", "2/3", 0.062], ["Mn", "6h", 0.8288, 0.6576, 0.25], ["Si", "2a", 0, 0, 0]], "relaxed_in": "r²SCAN", "starting_structure": "a calculated one, made by putting other elements into a structure from the Materials Project or the Crystallography Open Database and relaxing it with the learned potential PET-OMat"}, "ground_state": {"method": "r²SCAN", "program": "our DFT code", "energy_above_hull_meV_per_atom": 21, "magnetic_order": "ferrimagnetic", "kind_of_order_is_decided_in_this_method": false}, "notes_on_the_results": {"notes": ["Within 1.5 eV of the Fermi level the density of states, per eV and atom and averaged over about 0.1 eV, is highest (1.52) at +0.85 eV. Within 1.5 eV of the Fermi level it is lowest (0.47) at +0.20 eV.", "The remaining notes are on the crystal's structure and ground state.", "The magnetic order is undecided, since the runs disagree on how the lowest states rank.", "In its magnetic order, a distortion strains the crystal by up to 2.1% and shifts atoms by up to 0.03 Å, which is averaged out in the structure that is given."]}, "run_times": {"this_property": ["Our DFT code, r²SCAN single point with density of states (12 atoms, 405 k-points, 2,304-point k-mesh for the density of states, spin-polarised): 67 s on 16 vCPUs (AMD EPYC)."]}}